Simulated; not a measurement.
{"series": "The Al vacancy on Al2Lu (C15)", "what_changes": "the face", "about": "These values are gathered from the members' own records, and the series may have further members that aren't given here. A pair of members is compared in the methods that have both. The methods disagree on it if two put it in opposite orders, each by more than any stated margin, and it's otherwise too close to tell if one is within that margin. Signs are counted likewise. A percentage is null where the mean size is within the margin. Agreement between methods doesn't show that they're right.", "quantities": [{"quantity": "its migration barrier in the easiest direction, in eV", "methods_and_checks": ["Plane-wave DFT, on the structures of each member's meta-GGA, which began from a learned potential's search. PBEsol and RPBE are single points. A migration barrier is the highest saddle of the lowest route found on which the defect advances without end, over the lowest form that has the same atoms, which needn't lie on that route. The faces are bare and relaxed, and are ideal cuts unless a note says otherwise. A plane's energy here is the mean of an ideal cut's two sides, so a single face of another plane can be lower. This method missed its lab check. The main method differed from 11 measured barriers of a metal's own adatom, on faces of Al, Cu, Ir, Rh and W, by 22% on average (9 too high), and gave no value for 1 more. Our limit for passing is 20%. Vacancies, formation energies and compounds' faces are unchecked."], "members": [{"member": "(100)", "note": "Its cell has 64 sites. In r²SCAN the Al vacancy on (100) rests at 0 K as Lu vacancy and Lu on Al's site, which is 0.61 eV lower, and its barrier counts from there. From the route's own lowest form its barrier is 0.86 eV in r²SCAN. The search found other magnetic states, lower by up to 0.11 eV in r²SCAN. Their energies are used, but their structures weren't relaxed again. r²SCAN tends to overstate metals' magnetism. In r²SCAN the Al adatom on (100) forms for under 0.15 eV, so in equilibrium this face wouldn't stay as it was cut. In r²SCAN the Lu vacancy on (100) forms for under 0.15 eV, so in equilibrium this face wouldn't stay as it was cut.", "r²SCAN": 1.47, "PBEsol": 1.3, "RPBE": 1.26}, {"member": "(110)", "note": "Its cell has 96 sites. In r²SCAN the Al vacancy on (110) rests at 0 K as Al vacancy, Al on Lu's site and Lu on Al's site, which is 0.09 eV lower, and its barrier counts from there. From the route's own lowest form its barrier is 0.90 eV in r²SCAN. In r²SCAN the Al adatom on (110) forms for under 0.15 eV, so in equilibrium this face wouldn't stay as it was cut.", "r²SCAN": 1.0, "PBEsol": 0.87, "RPBE": 0.84}, {"member": "(111)", "note": "Its cell has 60 sites.", "r²SCAN": 0.79, "PBEsol": 0.66, "RPBE": 0.67}], "agreement": {"margin": 0.05, "all methods": {"on_each_member's_sign": {"agree": 3, "disagree": 0}, "on_each_pair's_order": {"agree": 3, "disagree": 0}}, "PBEsol against r²SCAN": {"on_each_member's_sign": {"agree": 3, "disagree": 0}, "on_each_pair's_order": {"agree": 3, "disagree": 0}, "mean_difference": -0.143, "mean_absolute_difference_as_percent_of_the_mean_size": 13.2, "mean_absolute_difference_in_changes_between_members_as_percent_of_their_mean_size": 5.9}, "RPBE against r²SCAN": {"on_each_member's_sign": {"agree": 3, "disagree": 0}, "on_each_pair's_order": {"agree": 3, "disagree": 0}, "mean_difference": -0.163, "mean_absolute_difference_as_percent_of_the_mean_size": 15.0, "mean_absolute_difference_in_changes_between_members_as_percent_of_their_mean_size": 13.2}}}, {"quantity": "its activation energy in the easiest direction, with its effective formation from the bulk at the exact composition, in eV", "methods_and_checks": ["Plane-wave DFT, on the structures of each member's meta-GGA, which began from a learned potential's search. PBEsol and RPBE are single points. A migration barrier is the highest saddle of the lowest route found on which the defect advances without end, over the lowest form that has the same atoms, which needn't lie on that route. The faces are bare and relaxed, and are ideal cuts unless a note says otherwise. A plane's energy here is the mean of an ideal cut's two sides, so a single face of another plane can be lower. This method missed its lab check. The main method differed from 11 measured barriers of a metal's own adatom, on faces of Al, Cu, Ir, Rh and W, by 22% on average (9 too high), and gave no value for 1 more. Our limit for passing is 20%. Vacancies, formation energies and compounds' faces are unchecked."], "members": [{"member": "(100)", "note": "Its cell has 64 sites. In r²SCAN the Al vacancy on (100) rests at 0 K as Lu vacancy and Lu on Al's site, which is 0.61 eV lower, and its barrier counts from there. From the route's own lowest form its barrier is 0.86 eV in r²SCAN. The search found other magnetic states, lower by up to 0.11 eV in r²SCAN. Their energies are used, but their structures weren't relaxed again. r²SCAN tends to overstate metals' magnetism. In r²SCAN the Al adatom on (100) forms for under 0.15 eV, so in equilibrium this face wouldn't stay as it was cut. In r²SCAN the Lu vacancy on (100) forms for under 0.15 eV, so in equilibrium this face wouldn't stay as it was cut.", "r²SCAN": 1.79, "PBEsol": 1.72, "RPBE": 1.54}, {"member": "(110)", "note": "Its cell has 96 sites. In r²SCAN the Al vacancy on (110) rests at 0 K as Al vacancy, Al on Lu's site and Lu on Al's site, which is 0.09 eV lower, and its barrier counts from there. From the route's own lowest form its barrier is 0.90 eV in r²SCAN. In r²SCAN the Al adatom on (110) forms for under 0.15 eV, so in equilibrium this face wouldn't stay as it was cut.", "r²SCAN": 1.78, "PBEsol": 1.7, "RPBE": 1.53}, {"member": "(111)", "note": "Its cell has 60 sites.", "r²SCAN": 1.83, "PBEsol": 1.66, "RPBE": 1.58}], "agreement": {"margin": 0.05, "all methods": {"on_each_member's_sign": {"agree": 3, "disagree": 0}, "on_each_pair's_order": {"agree": 0, "disagree": 0, "too_close_to_tell": 3}}, "PBEsol against r²SCAN": {"on_each_member's_sign": {"agree": 3, "disagree": 0}, "on_each_pair's_order": {"agree": 0, "disagree": 0, "too_close_to_tell": 3}, "mean_difference": -0.107, "mean_absolute_difference_as_percent_of_the_mean_size": 5.9, "mean_absolute_difference_in_changes_between_members_as_percent_of_their_mean_size": null}, "RPBE against r²SCAN": {"on_each_member's_sign": {"agree": 3, "disagree": 0}, "on_each_pair's_order": {"agree": 0, "disagree": 0, "too_close_to_tell": 3}, "mean_difference": -0.25, "mean_absolute_difference_as_percent_of_the_mean_size": 13.9, "mean_absolute_difference_in_changes_between_members_as_percent_of_their_mean_size": null}}}]}